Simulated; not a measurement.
{"formula": "SrCo3(CO3)4", "space_group": "R3", "property": "dielectric response", "method": {"name": "r²SCAN+U (U = 2.3 eV on Co) finite displacements for the vibrations and the Born charges, by forces and Berry phases, and HSE06 perturbation theory for the electronic permittivity, at 0 K, in its magnetic order and averaged over that order's domains", "program": "dft", "known_error": "In our tests of this method on magnetic insulators in which HSE06 gave a value, most of them with a U, the electronic permittivity was typically 5% from the measured one (12 crystals, whose mean errors reached 10%), and the static one typically 7% (15, many measured at room temperature, whose mean errors reached 21%)."}, "notes": ["Perturbation theory here doesn't take r²SCAN with spin, so the electronic permittivity is HSE06's, on the same structure.", "The indices and the reflectance, at normal incidence, hold well below the gap and above the vibrations, and the polarisability is by Clausius and Mossotti's relation. A single permittivity is a mean over directions, and the single index and the reflectance follow from the mean electronic permittivity. The principal indices are listed lowest first, and the birefringence is their spread.", "Tensors have x along a and y in the plane of a and b, and a Born tensor is that of the atom at its site's listed position, with a row for each direction of the field. An element's sites are numbered in the structure's order.", "The listed frequencies are harmonic, at Γ and transverse, with each degenerate set given once. Stability away from Γ wasn't calculated.", "The remaining notes are on the crystal's structure and ground state.", "In our tests on oxides, the gap in r²SCAN with a U missed measured ones by 0.5 eV on average, and was about as often too wide as too narrow.", "r²SCAN+U can choose the wrong magnetic order, or give one to a crystal that really has none.", "With a U, an order of the d orbitals can distort a crystal far more than it really does."], "caution": "Some of these results are doubtful; see the notes after them.", "values": {"static_permittivity": null, "electronic_permittivity": 3.01, "ionic_permittivity": null, "refractive_index": 1.74, "principal_refractive_indices": [1.604, 1.799, 1.799], "birefringence": 0.195, "reflectance_below_the_gap": 0.072, "electronic_polarisability_Å3_per_formula_unit": 20.4, "static_permittivity_tensor": null, "electronic_permittivity_tensor": [[3.24, 0, 0], [0, 3.24, 0], [0, 0, 2.57]], "born_charges_e": [{"site": "Sr", "mean": 2.5, "tensor": [[2.5, 0, 0], [0, 2.5, 0], [0, 0, 2.51]]}, {"site": "Co", "mean": 2.44, "tensor": [[2.51, -0.04, 0.09], [-0.07, 2.52, 0.06], [0.06, -0.02, 2.3]]}, {"site": "C1", "mean": 2.49, "tensor": [[3.62, -0.04, 0], [0.04, 3.62, 0], [0, 0, 0.23]]}, {"site": "C2", "mean": 2.38, "tensor": [[3.33, -0.05, -0.25], [-0.04, 3.38, -0.11], [-0.46, -0.2, 0.45]]}, {"site": "O1", "mean": -1.65, "tensor": [[-1.59, 0.69, 0.2], [0.71, -2.44, 0.08], [0.17, 0.05, -0.91]]}, {"site": "O2", "mean": -1.59, "tensor": [[-2.65, 0.01, -0.25], [-0.1, -1.17, -0.22], [-0.35, -0.16, -0.96]]}, {"site": "O3", "mean": -1.58, "tensor": [[-2.65, 0, 0.23], [0.09, -1.19, -0.22], [0.39, -0.22, -0.91]]}, {"site": "O4", "mean": -1.67, "tensor": [[-1.65, -0.8, -0.27], [-0.8, -2.47, 0.14], [-0.18, 0.12, -0.88]]}], "infrared_active_frequencies_cm-1": [24, 76, 121, 123, 141, 147, 147, 174, 187, 194, 203, 217, 234, 252, 284, 290, 297, 319, 333, 343, 357, 384, 687, 704, 706, 720, 735, 836, 850, 861, 1089, 1106, 1116, 1392, 1406, 1418, 1482, 1509], "permittivity_that_each_adds": null, "other_optical_frequencies_cm-1": [], "highest_polar_longitudinal_frequency_cm-1": 1609}, "structure": {"cell": {"a": 9.615, "c": 7.966}, "sites": [["Sr", "3a", 0, 0, 0], ["Co", "9b", 0.0016, 0.5451, 0.0021], ["C", "3a", 0, 0, 0.5004], ["C", "9b", 0.0005, 0.4533, 0.502], ["O", "9b", 0.0017, 0.589, 0.5048], ["O", "9b", 0.0098, 0.21, 0.1881], ["O", "9b", 0.1329, 0.4552, 0.4801], ["O", "9b", 0.1359, 0.1321, 0.5001]], "relaxed_in": "r²SCAN+U (U = 2.3 eV on Co)", "starting_structure": "a calculated one from the Alexandria database"}, "ground_state": {"method": "r²SCAN+U", "program": "dft", "energy_above_hull_meV_per_atom": 34, "magnetic_order": "ferrimagnetic", "kind_of_order_is_decided_in_this_method": false}, "notes_on_the_results": {"notes": ["The static permittivity is too unsure to count as a result. A polar vibration, at 24 cm⁻¹, is too near zero to tell whether the crystal would distort, since for such a vibration a real frequency under 26 cm⁻¹ can't be told from an imaginary one. As calculated, the static permittivity would be 8.81 in the plane of a and b and 28.0 along c, with a mean of 15.2. The polar vibrations' mean frequency, weighted by what each adds and taken over inverse squares, is only roughly 31 cm⁻¹.", "The lowest optical vibration's kinetic energy is 49% O, 39% Sr and 10% Co, and the highest one's 73% C and 27% O.", "A comparison in PBEsol, with a U of 3.32 eV on Co, on the crystal relaxed again, gave no result. One of its runs stopped before its end. That relaxation, and any run in PBEsol with phonons or Berry phases, count in this record's times, but not in its values.", "The remaining notes are on the crystal's structure and ground state.", "The crystal's structure is within 0.1 Å of space group R32.", "The crystal's relaxation began in space group R32 with 20 atoms in the primitive cell, and didn't keep that symmetry.", "The magnetic order is undecided, since the lowest states are too close to rank with confidence.", "The gap depends on the order: in r²SCAN+U and on the same k-points, another state, with opposed spins and no net moment, has a gap that is 0.12 eV wider."]}, "run_times": {"this_property": ["r²SCAN+U finite-difference Γ-point phonons with their ground state (20 atoms, 48 k-points, spin-polarised): 2.4 h on 16 vCPUs (Intel Xeon).", "r²SCAN+U single point with Berry-phase polarisation, 121 runs (20 atoms, 4×4×4 k-mesh, spin-polarised): 10 to 52 s each on 16 vCPUs, summing to 52 min.", "HSE06 single point (20 atoms, 18 k-points, spin-polarised): 8.9 min on 16 vCPUs (Intel Xeon).", "HSE06 DFPT permittivity and Born charges with their ground state (20 atoms, 18 k-points, further k-points of its own for the field's response, spin-polarised): 13 min on 16 vCPUs (Intel Xeon).", "PBEsol+U single point, 4 runs (20 atoms, spin-polarised): from 13 s (3×3×3 k-mesh, light settings) to 38 s (48 k-points) on 4 vCPUs (AMD EPYC), summing to 98 s.", "PBEsol+U search for the lowest filling of the orbitals, 2 runs (20 atoms, 18 k-points, spin-polarised, light settings): 21 s to 2.1 min each on 4 vCPUs (AMD EPYC).", "PBEsol+U relaxation, 2 runs (20 atoms, spin-polarised): 36 s (48 k-points, 9 steps) and 48 s (210 k-points, 2 steps) on 16 vCPUs (AMD EPYC).", "PBEsol+U single point with band energies, 3 runs (20 atoms, 210 k-points, spin-polarised): from 35 s (bands at 30 k-points) to 60 s (bands at 181 k-points) on 16 vCPUs (AMD EPYC), summing to 2.3 min.", "PBEsol+U DFPT Γ-point phonons, permittivity and Born charges with their ground state, unfinished (20 atoms, 96 k-points, spin-polarised): 1.8 h on 16 vCPUs (Intel Xeon).", "Together these used 88 vCPU-hours."]}}